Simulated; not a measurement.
{"formula": "Tl2NbOF5", "space_group": "I4mm", "property": "spin–orbit splittings at the band edges", "method": {"name": "r²SCAN with spin–orbit coupling", "program": "dft", "known_error": "In our tests on 11 semiconductors with no atom heavier than tellurium, r²SCAN's split-off energies were typically 5% under the measured ones (in Carrier and Wei, arXiv:cond-mat/0403409), while its gaps are usually too narrow, and its spin splittings have had only one test against measurement (Sakano et al., arXiv:1205.3005)."}, "notes": ["The bands, and so the gap, were made self-consistent with spin–orbit coupling, with no atom moved.", "Coordinates of k are in the reciprocal axes of the conventional cell.", "The remaining notes are on the crystal's structure and ground state.", "In a wide-gap oxide of Ti, V, Nb, Ta, Mo or W, the gap in r²SCAN+rVV10 is typically 0 to 15% below the measured edge of absorption, by our tests."], "structure": {"cell": {"a": 5.784, "c": 9.51}, "sites": [["Tl", "4b", 0, 0.5, 0], ["Nb", "2a", 0, 0, 0.2509], ["O", "2a", 0, 0, 0.4368], ["F", "2a", 0, 0, 0.0288], ["F", "8c", 0.2356, 0.2356, 0.2246]], "relaxed_in": "r²SCAN+rVV10", "starting_structure": "a calculated one from the Alexandria database"}, "values": {"r²SCAN_gap_without_the_coupling_eV": 3.89, "r²SCAN_gap_with_the_coupling_eV": 3.86, "valence_top_at": "zone-boundary point k = (0.5, 0.5, 0)", "conduction_bottom_at": "near k = (0.07, 0, 1)", "valence_spin_splitting_meV": 0, "valence_spin_splitting_coefficient_α_eV_Å": "under 0.05", "conduction_spin_splitting_meV": 10, "conduction_spin_splitting_coefficient_α_eV_Å": 0.07}, "ground_state": {"method": "r²SCAN+rVV10", "program": "dft", "energy_above_hull_meV_per_atom": 42, "magnetic_order": "none"}, "notes_on_the_results": {"notes": ["Without the coupling, neither edge is a threefold level that lies clear of the other bands, so no split-off energy is given.", "Spins at the valence edge: the band's two branches lie within 1 meV of each other. Near the zone-boundary point k = (0.5, 0.5, 0) they have no splitting that is linear in k, or one with a coefficient under 0.05 eV Å. The fit gives about 0.031, which is too small to be resolved here.", "Spins at the conduction edge: the band's two branches lie 10 meV apart. The edge lies 0.072 Å⁻¹ from the zone-boundary point k = (0, 0, 1), where time reversal makes them meet, and 1.6 meV lower than the band there. Near that point they part by 2αk, with a linear coefficient α of 0.07 eV Å across [0 0 1] and next to nothing along it. The spins circle round the point at right angles to k, in Rashba's pattern. Their component along any one axis makes up at most 50% of their squared length, with each direction of k weighted by its splitting squared. Rashba's pattern makes up 100% of the spins' squared length, with the same weights."]}, "run_times": {"this_property": ["r²SCAN single point, 2 runs (9 atoms): 4 s (75 k-points) and 14 s (245 k-points) on 4 vCPUs.", "r²SCAN single point with band energies, 2 runs (9 atoms, 75 k-points): 12 s (bands at 61 k-points) and 14 s (bands at 24 k-points) on 4 vCPUs.", "r²SCAN+SOC single point with band energies (9 atoms, 75 k-points, with a search for the band edges over many further k-points): 10 s on 16 vCPUs (AMD EPYC).", "Together these used 5.6 vCPU-minutes."]}}